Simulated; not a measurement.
{"formula": "CaSn2Te3", "space_group": "Immm", "property": "relaxed structure and formation energy", "method": {"name": "r²SCAN+rVV10", "program": "our DFT code", "known_error": "On compounds with a large volume per atom in our tests, it missed measured formation enthalpies by 0.06 eV per atom and volumes by 1.7% on average. Its competing phases and elements may have used one too. Put on one zero, their energies agreed within 0.13 meV per atom in nine of ten, but about one magnetic run in fifty ended in another state."}, "notes": ["A learned potential took the relaxation's first steps, and DFT finished it. No distortion of lower symmetry was looked for, except any that an order of spins or orbitals brings, so the crystal may be unstable against one.", "The values with spin–orbit coupling rest on a further run, with no atom moved. All the others leave it out. In our tests on six compounds, our DFT code and VASP differed by 0.01 eV per atom on average in the coupling's effect on the formation energy.", "The hull is built from a list of measured and predicted phases of these elements, in the same method. Most of those were relaxed by a learned potential and then loosely by DFT, which in a few left the potential's cell as it was.", "A label such as Te1 counts that element's sites, in the structure's order.", "The formation energy is relative to fcc Ca, grey Sn and trigonal Te.", "Our list of phases has no other structure of this formula, so none was compared.", "Without spin–orbit coupling, a narrow gap in r²SCAN+rVV10 of a compound of Sb, Te, Hg or Tl can be too wide as well as too narrow.", "With spin–orbit coupling a gap in r²SCAN+rVV10 is usually too narrow, so it needn't be nearer the real one than the gap without."], "values": {"formation_energy_eV_per_atom": -0.803, "energy_above_hull_meV_per_atom": 28, "cohesive_energy_eV_per_atom": 3.58, "band_gap_eV": 0.71, "gap_is_direct": false, "least_direct_gap_eV": 0.76, "density_g_per_cm3": 5.69, "volume_Å3_per_atom": 32.09, "magnetic_order": "none", "formation_energy_with_spin_orbit_eV_per_atom": -0.79, "band_gap_with_spin_orbit_eV": 0.59, "least_direct_gap_with_spin_orbit_eV": 0.59, "dimensions_of_bonding": 3, "is_polar": false, "nearest_neighbours_Å": {"Ca–Te": 3.17, "Sn–Te": 3.17}, "neighbours": {"Ca": "6 Te (2 at 3.17 and 4 at 3.18 Å) [CaTe₆ octahedron]", "Sn": "6 Te (2 at 3.17, 2 at 3.18 and 2 at 3.19 Å) [SnTe₆ octahedron]", "Te1": "2 Ca at 3.17 Å and 4 Sn at 3.18 Å", "Te2": "4 Sn (2 at 3.17 and 2 at 3.19 Å) and 2 Ca at 3.18 Å"}, "lowest_mixture_of_other_formulas": [{"formula": "SnTe", "space_group": "Fm-3m", "share_of_atoms": 0.667, "formation_energy_eV_per_atom": -0.283, "structure_is_from": "the Materials Project"}, {"formula": "CaTe", "space_group": "Fm-3m", "share_of_atoms": 0.333, "formation_energy_eV_per_atom": -1.927, "structure_is_from": "the Materials Project"}], "energy_above_that_mixture_meV_per_atom": 28}, "structure": {"cell": {"a": 4.492, "b": 6.334, "c": 13.536}, "sites": [["Ca", "2a", 0, 0, 0], ["Sn", "4i", 0, 0, 0.3339], ["Te", "2d", 0.5, 0, 0.5], ["Te", "4j", 0.5, 0, 0.1668]], "relaxed_in": "r²SCAN+rVV10", "before_relaxation": {"source": "a calculated one from the Alexandria database", "space_group": "Immm", "cell": {"a": 4.542, "b": 6.389, "c": 13.667}, "sites": [["Ca", "2a", 0, 0, 0], ["Sn", "4i", 0, 0, 0.3344], ["Te", "2d", 0.5, 0, 0.5], ["Te", "4j", 0.5, 0, 0.166]]}}, "notes_on_the_results": {"notes": ["Through its 6 Te, Ca shares edges with 2 Ca and 10 Sn, and corners with 2 Ca (Ca–Te–Ca 180°) and 4 Sn. Through its 6 Te, Sn shares edges with 5 Ca and 7 Sn, and corners with 2 Ca and 4 Sn (Sn–Te–Sn 180°).", "The relaxed crystal is itself among the listed phases, one from Alexandria.", "No moments survive from a start with parallel spins.", "The band gap is indirect, from a point near k = (0, 0.58, 0) to the zone-boundary point k = (0.5, 0.5, 0). The least direct gap lies at a point near k = (0, 0.58, 0.01). Here k is in the reciprocal axes of the conventional cell."]}, "run_times": {"relaxation_and_ground_state": ["The learned potential PET-MAD, first guess at the structure, which DFT may not use (6 atoms): 12 s on 4 vCPUs (Intel Xeon).", "Our DFT code, r²SCAN+rVV10 single point, 3 runs (6 atoms): from 7 s (64 k-points) to 16 s (192 k-points) on 4 vCPUs (AMD EPYC), summing to 33 s.", "Our DFT code, r²SCAN+rVV10 relaxation (6 atoms, 120 k-points, 5 steps): 18 s on 4 vCPUs (AMD EPYC).", "Our DFT code, r²SCAN+rVV10 single point with band energies, 4 runs (6 atoms, 135 k-points): from 11 s (bands at 36 k-points) to 21 s (bands at 110 k-points) on 4 vCPUs (AMD EPYC), summing to 57 s.", "Our DFT code, r²SCAN+rVV10+SOC single point with band energies, 2 runs (6 atoms, 64 k-points): 7 s (bands at 12 k-points) and 11 s (with a search for the band edges over many further k-points) on 16 vCPUs.", "Together these used 13 vCPU-minutes."]}}